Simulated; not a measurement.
{"formula": "TaRuRhGe", "space_group": "I-4m2", "property": "Bader charges", "method": {"name": "r²SCAN, with Bader's analysis of the density", "program": "our DFT code", "known_error": "In our tests on over 100 crystals, our DFT code's and VASP's mean charges of an element differed by 0.01 e in the median, and by about 0.3 e at most, in perchlorates, where our DFT code's match a calculation with all the electrons."}, "notes": ["A Bader charge is not an oxidation state: in a salt it's usually smaller, and in an alloy it also counts how the atoms share the space.", "Our own script averages the atoms' charges, and gives any maximum of the density on a bond between two like atoms of a non-metal or metalloid to those atoms.", "Electrons between the atoms, as in an electride, count as an atom's unless the density has a maximum there.", "The values leave out spin–orbit coupling."], "values": {"mean_charges_e": {"Ta": 1.44, "Ru": -0.65, "Rh": -0.73, "Ge": -0.06}, "mean_basin_volumes_Å3": {"Ta": 12.6, "Ru": 16.2, "Rh": 16.0, "Ge": 14.0}}, "structure": {"cell": {"a": 4.01, "c": 7.31}, "sites": [["Ta", "2a", 0, 0, 0], ["Ru", "2c", 0, 0.5, 0.25], ["Rh", "2d", 0, 0.5, 0.75], ["Ge", "2b", 0, 0, 0.5]], "relaxed_in": "r²SCAN", "starting_structure": "a calculated one from the Alexandria database"}, "ground_state": {"method": "r²SCAN", "program": "our DFT code", "energy_above_hull_meV_per_atom": 50, "magnetic_order": "none"}, "run_times": {"this_property": ["Our DFT code, r²SCAN single point with Bader charges (4 atoms, 3,456 k-points): 33 s on 4 vCPUs (Intel Xeon)."]}}